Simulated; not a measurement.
{"property": "migration barrier, by several methods", "host": "In2O3", "host_structure": "bixbyite", "defect": "interstitial Mo", "charge": 3, "unpaired_electrons": 3, "definition": "The highest point of the lowest path that was found on which the guest can travel without end in at least one direction, counted from the defect's lowest form (a form is a relaxed local minimum), at a fixed charge and spin. As for diffusion in equilibrium, the path needn't pass through that form, though a guest that starts there has to get out of it first. The guest may take a host atom's site while that atom stays beside it (within 3.3 Å for the lowest form, unless the path has a lower one, and about 4.7 Å on the way, or 0.3 Å more in the larger cell). It leaves out the energy to form the defect, and any trapping at others. That path is r²SCAN's, for travel in all three dimensions. A rough first look in r²SCAN tried the charges +6, +5, +4, +3 and +2, and set aside +2, for which it had no lowest form that held its carriers. This one was taken as the lowest of the rest over part of the gap. It needn't be the stable one at a given Fermi level.", "in_every_method": "The structures are r²SCAN's, in fixed supercells on the host's r²SCAN lattice, and the other methods' values are at those. A method shares the doubts of those that it builds on. There is no zero-point, thermal or spin–orbit term, and the two functionals have no added dispersion term. The number of unpaired electrons is held. A charged cell has a uniform background, and no correction, which would nearly cancel in a barrier.", "check_against_measurements": "The only measured barriers of interstitials in oxides were of H, Li and He in TiO₂, SnO₂ and In₂O₃. The methods agreed far better with each other than with those. The search can miss a lower form or path, which no later method would mend, and a measured barrier can include trapping or be along a harder direction.", "methods": [{"method": "r²SCAN", "program": "dft", "how": "Plane-wave PAW DFT, on the host's r²SCAN lattice, with the supercell fixed and all atoms free. Forms were relaxed from many starts and joined by climbing-image elastic bands, in r²SCAN at 420 eV, in 80 sites with one mean-value k-point. The search then went on from its low forms and hops in 320 sites with one mean-value k-point. In all it took 292 relaxations and 190 bands in r²SCAN. r²SCAN's barrier is from single points on the deciding structures, at 520 eV with 2×2×2 k-points. Those runs were made earlier, and aren't among the times below.", "known_error": "It missed 5 measured barriers in oxides by 0.42 eV on average (at worst 1.16 too low).", "doubts": ["Some of these results are doubtful; see the notes after them."], "barrier_eV": 2.17, "notes_on_the_results": {"doubts": ["At the lowest form or the saddle a carrier is only weakly bound, and spreads over much of the supercell."]}}, {"method": "HSE06", "program": "dft", "how": "r²SCAN's value, plus the change from r²SCAN to HSE06 in self-consistent single points, in 80 sites at 520 eV with one mean-value k-point.", "known_error": "It missed 5 measured barriers in oxides by 0.44 eV on average (at worst 1.17 too low).", "doubts": ["Some of these results are doubtful; see the notes after them."], "barrier_eV": 2.28, "notes_on_the_results": {"doubts": ["r²SCAN's value in the smaller cell, where this and the later corrections are taken, differs from the larger cell's by 0.21 eV."]}}, {"method": "RPA+ on r²SCAN's orbitals", "program": "dft", "how": "r²SCAN's value, plus the change from r²SCAN to exact exchange with random-phase correlation and a local short-range correction, evaluated once on r²SCAN's orbitals. That is for the whole cell of 80 sites at 500 eV, without the cores' correlation, at the one k-point (½, ½, 0).", "known_error": "It missed 5 measured barriers in oxides by 0.47 eV on average (at worst 1.16 too low). Another k-point moved its change by up to 0.24 eV in a test with a small gap, and by 0.03 or less in four others.", "doubts": ["Some of these results are doubtful; see the notes after them."], "barrier_eV": 2.45, "each_run_with_its_scf": ["31.2 minutes on 32 vCPUs, with 27 GiB", "28.8 minutes on 32 vCPUs, with 27 GiB"], "notes_on_the_results": {"doubts": ["r²SCAN's gap at that k-point is only 0.20 eV in one structure, and the RPA is unsure at small gaps.", "r²SCAN's own value at that k-point differs by 0.59 eV from that with the cell's usual sampling, so the defect's levels disperse or its state differs."]}}, {"method": "RPA+ on HSE06's orbitals", "program": "dft", "how": "HSE06's value, plus the change from HSE06 to exact exchange with random-phase correlation and a local short-range correction, evaluated once on HSE06's orbitals. That is for the whole cell of 80 sites at 500 eV, without the cores' correlation, at the one k-point (½, ½, 0).", "known_error": "It missed 5 measured barriers in oxides by 0.47 eV on average (at worst 1.16 too low). Other k-points moved its change by up to 0.05 eV in five hops in Si and Ge.", "doubts": ["Some of these results are doubtful; see the notes after them."], "barrier_eV": 2.52, "each_run_with_its_scf": ["39.6 minutes on 32 vCPUs, with 39 GiB", "48.1 minutes on 32 vCPUs, with 39 GiB"], "notes_on_the_results": {"doubts": ["HSE06's own value at that k-point differs by 0.55 eV from that with the cell's usual sampling, so the defect's levels disperse or its state differs.", "The program warned of gap_may_close, as given below."]}}, {"method": "CCSD(T) embedded in RPA+", "program": "dft", "how": "The value in RPA+ on HSE06's orbitals, plus the change when coupled cluster with singles, doubles and perturbative triples replaces it for a region around the defect, in the same cell and at the same k-point. It keeps about 8 to 11 virtual natural orbitals for each occupied one, with an MP2 correction for more. The rest of the crystal stays in RPA+.", "known_error": "It missed 5 measured barriers in oxides by 0.46 eV on average (at worst 1.13 too low). A larger region or more virtual orbitals moved it by up to 0.03 eV in five simple closed-shell hops.", "why_null": "It wasn't run, since a region of whole shells, with all the nearest neighbours of the atoms that change, would have over about 33 occupied orbitals, the limit that was set for these machines' memory.", "barrier_eV": null}], "warnings_in_those_runs": {"gap_may_close": "In an SCF for embedding: The band gap may be spurious or overestimated because this calculation uses exact exchange with too few k-points."}, "structures": {"about": "r²SCAN's places in the smaller cell, in Å, of the atoms near the change, at the minimum and then at the saddle, where like atoms are paired by nearness. The saddle needn't lie beside the minimum, so the arrows needn't show a single hop, and an atom's periodic image may be nearer to the guest than the place that is shown.", "unit_cell_ang": [[10.157, 0.0, 0.0], [0.0, 10.157, 0.0], [0.0, 0.0, 10.157]], "supercell_ang": [[0.0, 10.157, 0.0], [10.157, 0.0, 0.0], [0.0, 0.0, -10.157]], "atoms": ["Mo 0.00 0.00 0.00 → 1.20 1.45 1.33", "In 1.38 1.84 1.50 → 1.20 4.07 1.34", "O 2.09 0.14 0.14 → 2.15 0.19 0.26", "O 0.23 0.10 2.21 → 0.26 0.18 2.41", "O 2.17 5.22 2.45 → 2.09 5.36 2.57", "O 0.22 5.19 0.21 → 0.32 5.36 0.10", "O -0.10 2.21 -0.23 → -0.02 2.38 -0.05", "O 2.62 2.53 3.00 → 2.43 2.38 2.71", "O -0.14 -2.09 0.13 → -0.24 -2.10 0.11", "O -0.13 0.14 -2.09 → -0.13 0.25 -2.16", "O 2.66 2.91 0.16 → 2.58 2.93 0.14", "O -0.19 2.90 2.53 → -0.18 2.93 2.53", "O -2.21 -0.23 0.10 → -2.48 -0.26 0.12", "In 1.58 -1.58 -1.58 → 1.20 -1.21 -1.27", "In -1.50 -1.38 1.84 → -1.40 -1.23 1.67", "In -1.84 1.50 -1.38 → -1.70 1.28 -1.21", "In 1.21 3.91 3.91 → 1.27 3.81 4.17", "In 1.23 3.86 -1.21 → 1.14 3.81 -1.50", "In -1.34 3.85 1.01 → -1.64 3.75 1.06", "In 3.79 3.92 1.70 → 4.04 3.75 1.60", "In 1.21 6.73 1.35 → 1.21 7.04 1.33"]}, "run_times": ["r²SCAN single point, in the DFT code, 2 runs (81 atoms): 13 to 16 s each on 16 vCPUs (AMD EPYC).", "HSE06 single point, in the DFT code, 2 runs (81 atoms): 91 to 125 s each on 16 vCPUs (AMD EPYC).", "RPA+ single point on r²SCAN's orbitals, in the DFT code, 2 runs (81 atoms): 1,726 to 1,874 s each on 32 vCPUs (AMD EPYC).", "RPA+ single point on HSE06's orbitals, in the DFT code, 2 runs (81 atoms): 2,377 to 2,887 s each on 32 vCPUs (AMD EPYC)."]}